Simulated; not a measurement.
{"formula": "Y3Pd4", "space_group": "R-3", "property": "vacancy", "of": {"defect": "Pd vacancy", "site": ["Pd", "3a", 0, 0, 0], "charge": 0}, "method": {"name": "r²SCAN supercell, relaxed in a fixed cell", "program": "dft", "known_error": "In 25 pure metals the vacancy's energy was 0.3 eV from the measured one on average and up to 1.1 eV off; no alloy or metallic compound was checked, and of magnetic compounds only two oxides, whose O vacancies were 0.3 and 0.9 eV too high."}, "notes": ["It is in a supercell of 56 atoms that repeats every 10.8 Å.", "In the compound the chemical potential of Pd is at most its element's, and wherever it is lower, the vacancy costs less by as much.", "An element's sites are numbered in the order in which the structure lists them."], "structure": {"cell": {"a": 13.205, "c": 5.725}, "sites": [["Y", "18f", 0.0406, 0.21, 0.2368], ["Pd", "3a", 0, 0, 0], ["Pd", "3b", 0, 0, 0.5], ["Pd", "18f", 0.0523, 0.2707, 0.7216]], "relaxed_in": "r²SCAN", "starting_structure": "a calculated one from the Materials Project"}, "values": {"formation_energy_with_its_atom_put_in_its_element_eV": 1.58, "the_same_with_no_atom_moved_eV": 1.66, "element_as": "fcc Pd (space group Fm-3m, ferromagnetic in r²SCAN, unlike the real metal; the moments lower that metal by about 10 meV per Pd atom)", "change_of_net_moment_muB": 0.0}, "ground_state": {"method": "r²SCAN", "program": "dft", "energy_above_hull_meV_per_atom": 0, "magnetic_order": "none"}, "notes_on_the_results": {"notes": ["Of the sites that DFT relaxed, the cheapest is Pd1.", "Relaxing moves the nearest atoms: 2 Pd by 0.07 Å outwards; 6 Y by 0.06 Å inwards.", "A learned potential (PET-OMat) gave DFT its first guesses, and found no other low minimum by pushing the atoms around this vacancy. Also relaxed: Pd2, 0.05 eV higher (its largest move is Pd's 0.06 Å); Pd3, 0.17 eV higher (its largest move is Y's 0.26 Å). Part of that comparison is only on the relaxation's coarser k-points."]}, "run_times": {"this_property": ["The learned potential PET-OMat, relaxations of a supercell with a vacancy (55 atoms, 3 defect positions): 50 s on 16 vCPUs (AMD EPYC).", "r²SCAN relaxation in a fixed cell, 4 runs (3×3×3 k-mesh): from 26 s (55 atoms, 3 steps) to 4.1 min (55 atoms, 4 steps) on 16 vCPUs (Intel Xeon), summing to 5.8 min.", "r²SCAN single point, 12 runs: from 9 s (55 atoms, 3×3×3 k-mesh) to 4.2 min (55 atoms, 3×3×3 k-mesh, spin-polarised) on 16 vCPUs, summing to 18 min.", "r²SCAN single point (14 atoms, 108 k-points): 31 s on 4 vCPUs (Intel Xeon).", "Together these used 6.6 vCPU-hours.", "Its runs, timed or not, include those on the perfect crystal, but not any shared ones behind its element's energy."]}}